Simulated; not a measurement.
{"what": "Modifying a surface, as before an etch: added HF, on bare tetragonal SrTiO₃(001), SrO-ended", "coverage": "9 HF molecules in the cell, which is 7.4 per nm², or 9/4 for each (1×1) cell of the unreconstructed face (a tetragonal cell, with twice the cubic one's area)", "series": "The coverage changes, through 1, 3, 6, 9, 12 and 18 in the cell.", "method": "Plane-wave PAW DFT in our DFT code, with a smooth cutoff centred on 570 eV, a Γ-centred 2×2 mesh, a dipole correction, and Gaussian smearing of 0.02 eV, extrapolated to zero. Slabs and gases were relaxed in r²SCAN+rVV10. RPBE, rev-vdW-DF2 and HSE06 are single points on the r²SCAN+rVV10 structures and lattice, and of those only rev-vdW-DF2 has dispersion. The cell keeps the untreated lattice, so a modified layer can be strained. Energies have no zero-point, thermal or spin–orbit terms, and none is a barrier. Each slab's energy had a search for lower electronic states, spin-polarised ones included (a lighter one in HSE06). Each gas is the lowest of a few shapes, in each functional's own lowest spin, which needn't be the measured ground state.", "starting_surface": "Sr₂₄Ti₁₆O₅₆, over 121.1 Å². The slab was cut from the bulk crystal, with 5 planes, of which the lowest 2 are held. Its back is bare and relaxed. This slab is the plain cut of the crystal's low-temperature form, and leaves out any reconstruction of the real face.", "search": "Basin hopping with short anneals, on the learned potentials PET-MAD-XS and PET-MAD-S (1.6), which have no spin, tried 10,586 structures, with the added atoms on the surface, in its bonds and beneath it. From the lowest, 200 more were tried on another learned potential. The lowest structures at a lower coverage (repeated at other sites) and with other added elements were also tried here, first on a learned potential. The surface's own atoms could move, but none was added or lost. A structure didn't count if a molecule had come off (but for a hydride that hydrogen bonds hold), if two like added atoms had bonded, if one lay among the held atoms, or if it stood over 6 Å above the starting top. DFT calculated 20 of them and relaxed 17, with PET-MAD-S choosing the optimiser's steps. The lowest in this cell needn't be the real surface's form, nor one that it can reach.", "known_errors": "This surface's values haven't been checked against measurements. On elemental metals, r²SCAN+rVV10 overbound 14 measured adatoms by a mean 12% of their bonds (0.41 eV), and RPBE erred by 5%. Against nine measured enthalpies of reactions among main-group gases, the bare electronic energies were off by a mean 2% (0.16 eV) in r²SCAN+rVV10, 8% in RPBE, 5% in rev-vdW-DF2 and 2% in HSE06. Against four of tungsten's fluorides, which also lack spin–orbit coupling, r²SCAN+rVV10 overbound by a mean 7% (0.9 eV). Removal energies haven't been checked against measurements, and aren't etch rates. They can jump by several eV between coverages, with how well the hole heals. Of about 1,600 whose remaining atoms another calculation also reached, a fifth were over 10% lower with the rest in its lowest known form. RPBE's removal energies can be far below the others'. In one test each on Si, TiN and HfO₂, relaxing the slabs in RPBE at its own volume raised them by 1, 5 and 19% (up to 0.65 eV), which closed under a fifth of that difference. A second search, twice as hard and from another seed, ended over 0.05 eV a cell above or below the first in 3 of 78 plain overlayers, and in 33 of 76 rebuilt layers. Those 33 differed by a median 3% of the mean reaction energy (0.04 eV), and four by over 10%. On the same structures and one k-point, VASP differed from our DFT code by a mean 0.7% in both 173 reaction energies (0.01 eV) and 100 removal energies (0.03 eV). Lower structures can still have been missed. A rebuilt layer's shift of levels depends on the structure that its search ended in, which all the methods share. In 76 such layers a second search moved it by a mean 22% (0.24 eV) in r²SCAN+rVV10, and by up to 2 eV, with a change of sign. It moved 78 plain overlayers' shifts by a mean 4%, and seven of those by 0.05 to 0.5 eV.", "lowest_structure_in_r²SCAN+rVV10": "Back bonds broken in the cell: 13. Added atoms that lie beneath a neighbour, other than H on N, O or a halogen: 0. Atoms other than H, N, O, S and halogens that lie over 1.2 Å from the starting places that they best match: 1 Sr (up to 1.6 Å; 1 lifted by over 1.5 Å, and at most 1.5). Still whole: 0 of the 9 HF. Formed, and still on the surface: 3 H₂O (3 bonded to an atom of the surface).", "reaction_energies_eV (negative is downhill)": [{"reaction": "HF(g) → HF(surface, split or whole)", "mean_from_the_starting_surface": {"r²SCAN+rVV10": -1.9, "RPBE": -1.51, "rev-vdW-DF2": -1.74, "HSE06": -1.71}, "methods_on_its_sign": "they agree", "mean_from_6_to_9_in_the_cell": {"r²SCAN+rVV10": -1.65, "RPBE": -1.28, "rev-vdW-DF2": -1.51, "HSE06": -1.42}}], "taking_off_an_atom": {"about": "The energy to take one atom of the surface into the gas, alone or with ligands from within 5 Å. PET-MAD-S ranked up to 12 unlike atoms that have enough within that reach, mostly with only their own and the nearest others, and DFT relaxed what the easiest of those left behind. That had no further search, so each value is an upper bound on its reaction's energy in this cell. A lone atom was taken from a modified site. Bonds and moves are net changes, since a like atom can drop into the hole. Only these products were tried.", "from_this_surface": [{"leaves_as": "SrF₂(g)", "its_unpaired_electrons_in_r²SCAN+rVV10": 0, "energy_eV": {"r²SCAN+rVV10": 4.54, "RPBE": 2.9, "rev-vdW-DF2": 4.1, "HSE06": 3.75}, "methods_on_the_sign": "they agree", "bonds_cut": {"Sr–O": 3, "Sr–F": 2}, "its_ligands": "It had 2 of its 2 ligands already.", "atoms_tried": 8, "largest_move_of_the_rest_Å": 0.89}, {"leaves_as": "TiF₄(g)", "its_unpaired_electrons_in_r²SCAN+rVV10": 0, "energy_eV": {"r²SCAN+rVV10": 5.79, "RPBE": 3.81, "rev-vdW-DF2": 5.22, "HSE06": 4.85}, "methods_on_the_sign": "they agree", "bonds_cut": {"Ti–O": 6, "Sr–F": 8}, "net_bonds_gained_by_the_rest": {"Sr–O": 6}, "its_ligands": "It had none of its 4 ligands, and took 4 from other atoms.", "atoms_tried": 4, "largest_move_of_the_rest_Å": 2.22}, {"leaves_as": "H₂O(g)", "its_unpaired_electrons_in_r²SCAN+rVV10": 0, "energy_eV": {"r²SCAN+rVV10": 1.12, "RPBE": 0.45, "rev-vdW-DF2": 0.97, "HSE06": 0.79}, "methods_on_the_sign": "they agree", "bonds_cut": {"Sr–O": 2}, "its_ligands": "It had 2 of its 2 ligands already.", "atoms_tried": 8, "largest_move_of_the_rest_Å": 0.3}]}, "the_modified_layer": {"about": "All in r²SCAN+rVV10, as means over each group. For the surface's own atoms, two numbers are the values before and after the modification. Bonds are judged by distance. A back bond joins two of the starting surface's atoms, other than H and terminal groups, and counts as broken once it's 25% longer or another atom has gone into it. ICOHP (more negative for a stronger covalent bond, and not a bond energy) and the bond order ICOBI come from our DFT code's own, still provisional projection, and compare only between bonds of the same elements. Bader's charges are left out where their basins are in doubt. Löwdin's depend on the projection, and show only trends. An H on an anion can lie near enough to Sr to count as bonded to it, here and in the removals, which is only a contact.", "added_atoms": [{"atoms": "6 F, bonded to 2 Sr", "height_over_those_Å": 1.22, "Bader_charge_e": -0.84, "Löwdin_charge_e": -0.75, "F–Sr": {"length_Å": 2.41, "range_Å": [2.33, 2.47], "ICOHP_eV": -1.0, "ICOBI": 0.11}}, {"atoms": "2 F, bonded to 3 Sr and 1 Ti", "height_over_those_Å": 0.5, "Bader_charge_e": -0.83, "Löwdin_charge_e": -0.68, "F–Ti": {"length_Å": 2.085, "ICOHP_eV": -2.63, "ICOBI": 0.29}, "F–Sr": {"length_Å": 2.64, "range_Å": [2.51, 2.73], "ICOHP_eV": -0.58, "ICOBI": 0.06}}, {"atoms": "1 F, bonded to 2 Sr and 1 Ti", "height_over_those_Å": 0.61, "Bader_charge_e": -0.82, "Löwdin_charge_e": -0.65, "F–Ti": {"length_Å": 2.02, "ICOHP_eV": -3.1, "ICOBI": 0.35}, "F–Sr": {"length_Å": 2.64, "range_Å": [2.61, 2.67], "ICOHP_eV": -0.57, "ICOBI": 0.06}}, {"atoms": "9 H, bonded to 1 O", "height_over_those_Å": 0.44, "Bader_charge_e": 0.63, "Löwdin_charge_e": 0.4, "H–O": {"length_Å": 0.981, "ICOHP_eV": -9.26, "ICOBI": 0.73}}], "lowest_and_highest_added_atom_over_the_starting_top_Å": [-0.03, 3.04], "mean_distance_to_the_nearest_like_added_atom_Å": {"H": 2.2, "F": 2.9}, "the_surface's_atoms": [{"atoms": "3 O, bonded to 1 H of the added atoms", "rise_Å": 0.06, "Bader_charge_e": [-1.39, -1.38], "change_of_Löwdin_charge_e": 0.13, "back_bonds_an_atom": {"before": 4.0, "kept": 3.7, "broken": 0.3, "new": {"Sr": 0.3}}, "kept_back_bonds": {"to": "Sr, Ti", "length_Å": [2.528, 2.521], "ICOHP_eV": [-2.0, -1.4], "ICOBI": [0.324, 0.186]}}, {"atoms": "3 lifted O, bonded to 2 H of the added atoms", "rise_Å": 2.03, "Bader_charge_e": [-1.39, -1.27], "change_of_Löwdin_charge_e": 0.31, "back_bonds_an_atom": {"before": 3.7, "kept": 1.0, "broken": 2.7, "new": {"Sr": 0.7}}, "kept_back_bonds": {"to": "Sr", "length_Å": [2.758, 2.701], "ICOHP_eV": [-0.74, -0.74], "ICOBI": [0.114, 0.078]}}, {"atoms": "1 Sr, bonded to 1 F of the added atoms", "rise_Å": 0.21, "Bader_charge_e": [1.61, 1.66], "change_of_Löwdin_charge_e": 0.02, "back_bonds_an_atom": {"before": 7.0, "kept": 7.0, "new": {"O": 1.0}}, "kept_back_bonds": {"to": "O", "length_Å": [2.681, 2.7], "ICOHP_eV": [-0.64, -0.62], "ICOBI": [0.091, 0.076]}}, {"atoms": "3 Sr, bonded to 2 F of the added atoms", "rise_Å": 0.19, "Bader_charge_e": [1.61, 1.66], "change_of_Löwdin_charge_e": 0.03, "back_bonds_an_atom": {"before": 7.0, "kept": 6.3, "broken": 0.7, "new": {"O": 0.7}}, "kept_back_bonds": {"to": "O", "length_Å": [2.672, 2.737], "ICOHP_eV": [-0.63, -0.54], "ICOBI": [0.088, 0.066]}}, {"atoms": "3 Sr, bonded to 3 F of the added atoms", "rise_Å": 0.3, "Bader_charge_e": [1.61, 1.67], "change_of_Löwdin_charge_e": 0.02, "back_bonds_an_atom": {"before": 6.3, "kept": 5.7, "broken": 0.7, "new": {"O": 0.3}}, "kept_back_bonds": {"to": "O", "length_Å": [2.662, 2.766], "ICOHP_eV": [-0.61, -0.54], "ICOBI": [0.085, 0.063]}}, {"atoms": "1 lifted Sr, bonded to 4 F of the added atoms", "rise_Å": 1.51, "Bader_charge_e": [1.61, 1.72], "change_of_Löwdin_charge_e": 0.06, "back_bonds_an_atom": {"before": 6.0, "kept": 0.0, "broken": 6.0, "new": {"O": 1.0}}}, {"atoms": "3 Ti, bonded to 1 F of the added atoms", "rise_Å": -0.13, "Bader_charge_e": [2.32, 2.33], "change_of_Löwdin_charge_e": 0.04, "back_bonds_an_atom": {"before": 6.0, "kept": 5.0, "broken": 1.0}, "kept_back_bonds": {"to": "O", "length_Å": [1.957, 1.925], "ICOHP_eV": [-4.44, -4.91], "ICOBI": [0.62, 0.728]}}], "broken_back_bonds_in_the_cell": 13}, "levels_eV": {"about": "The edges are the highest filled and lowest empty levels on the mesh, from the vacuum over the top face. The whole slab's are often states of its untreated back, so the upper half's take only levels with a third or more of their weight above about the starting slab's middle, and can jump by 1 eV or more as a level crosses that share. They are a thin slab's, which may be surface states, and aren't the bulk's ionisation energy or electron affinity.", "edges": {"r²SCAN+rVV10": {"before": {"whole_slab": [-4.13, -1.73], "upper_half": [-4.13, -1.73]}, "after": {"whole_slab": [-6.38, -4.27], "upper_half": [-6.38, -3.91]}}, "HSE06": {"before": {"whole_slab": [-4.77, -1.25], "upper_half": [-4.77, -1.25]}, "after": {"whole_slab": [-7.11, -3.86], "upper_half": [-7.11, -3.52]}}}, "rise_of_the_vacuum_level_over_the_held_atoms'_potential": {"r²SCAN+rVV10": 2.58, "RPBE": 2.5, "rev-vdW-DF2": 2.42, "HSE06": 2.65}}, "other_structures": {"others_that_r²SCAN+rVV10_relaxed_to_within_0.01_to_0.2_eV_a_cell": 2, "some_with_other_sites_or_bonds (which needn't be the next lowest)": [{"r²SCAN+rVV10_energy_above_this_one_eV_a_cell": 3.15, "added_atoms": "5 H bonded to 1 O; 4 F bonded to 1 H and 1 Sr; 4 F bonded to 2 Sr; 4 H bonded to 1 F; 1 F bonded to 1 Sr. Broken bonds of the surface's own: 0."}]}, "structure": {"about": "Relaxed in r²SCAN+rVV10, in Cartesian Å, and without its 40 deepest atoms.", "cell": [[11.005, 0.0, 0.0], [0.0, 11.005, 0.0], [0.0, 0.0, 27.0]], "added": ["H 7.51 10.41 12.88", "H 7.38 9.05 12.12", "H 3.17 9.57 12.07", "H 4.83 4.21 12.06", "H 4.24 10.73 12.00", "F 6.57 7.68 11.98", "H 3.69 3.15 11.95", "F 6.46 3.94 11.80", "F 4.07 1.41 11.47", "F 9.87 6.92 11.44", "F 1.30 9.86 11.36", "F 9.44 4.03 11.26", "H 0.26 10.83 10.66", "H 10.73 5.64 10.56", "H 8.42 3.03 10.55", "F 2.41 2.78 9.85", "F 5.72 10.99 9.84", "F 8.06 8.34 9.80"], "others": ["O 7.74 9.98 12.05", "O 3.89 4.10 11.78", "O 4.07 9.79 11.77", "Sr 7.79 5.82 11.14", "Sr 5.39 8.36 10.03", "Sr 0.15 8.19 9.97", "Sr 5.54 2.71 9.97", "O 10.79 0.32 9.95", "O 0.39 5.46 9.87", "O 8.10 2.41 9.86", "Sr 2.89 5.43 9.85", "Sr 2.77 0.10 9.84", "O 5.48 5.77 9.80", "O 2.80 7.95 9.79", "Sr 10.91 2.87 9.77", "Sr 8.25 10.94 9.75", "O 1.34 9.64 8.05", "O 4.14 1.40 8.04", "Ti 5.56 5.56 8.03", "O 4.09 4.12 8.02", "O 4.11 9.67 8.02", "Ti 2.78 8.22 8.01", "O 9.61 9.65 7.99", "O 9.68 6.92 7.97", "O 9.62 4.10 7.96", "O 6.83 4.07 7.90", "Ti 8.23 2.81 7.86", "Ti 11.00 0.01 7.86", "O 1.40 1.35 7.85", "Ti 11.00 5.55 7.84", "O 6.86 9.62 7.83", "O 9.64 1.39 7.81", "O 6.89 1.33 7.80", "Ti 8.26 8.21 7.80", "O 1.36 4.10 7.79", "Ti 2.75 2.78 7.78", "Ti 5.52 0.00 7.77", "O 1.37 6.86 7.76", "O 6.92 6.89 7.75", "O 4.15 6.88 7.73", "Sr 0.07 8.26 5.98", "Sr 5.52 2.84 5.98", "Sr 2.73 10.93 5.98", "Sr 8.21 5.49 5.98", "Sr 2.82 5.56 5.98", "Sr 10.97 2.77 5.98", "Sr 8.28 0.01 5.98", "Sr 5.44 8.19 5.97", "O 0.01 10.95 5.95", "O 2.82 2.73 5.94", "O 10.92 5.48 5.93", "O 8.33 8.28 5.93", "O 5.42 11.00 5.93", "O 8.25 2.79 5.93", "O 2.73 8.34 5.89", "O 5.50 5.44 5.88"]}, "run_times": ["r²SCAN+rVV10 relaxation of the starting surface in our DFT code, with other functionals' single points (96 atoms): 449 s on 16 vCPUs (AMD EPYC).", "r²SCAN+rVV10 relaxations of a gas in our DFT code, with other functionals' single points, 4 runs (2 to 5 atoms): 167 to 1,851 s each on 8 vCPUs (AMD EPYC, Intel Xeon).", "relaxations with the treatment undone, on the learned potential PET-MAD-S (1.6): 81 s on 16 vCPUs (Intel Xeon).", "HSE06 single points in our DFT code, from r²SCAN+rVV10's states (96 atoms): 1,074 s on 32 vCPUs (Intel Xeon).", "basin hopping on the learned potentials PET-MAD-XS and PET-MAD-S (1.6), 2 runs (114 atoms): 2,505 to 4,021 s each on 16 vCPUs (AMD EPYC, Intel Xeon).", "random changes to structures, with no calculation: 8 s on 4 vCPUs (Intel Xeon).", "relaxations with a learned potential, and not DFT, 7 runs (114 atoms): 3 to 29 s each on one shared H100.", "r²SCAN+rVV10 relaxations of a coverage's candidates in our DFT code, with other functionals' single points (114 atoms): 5,073 s on 16 vCPUs (Intel Xeon).", "r²SCAN+rVV10 relaxations of the surfaces that products leave behind, in our DFT code, with other functionals' single points (109 atoms): 2,610 s on 16 vCPUs (AMD EPYC).", "HSE06 single points in our DFT code, from r²SCAN+rVV10's states (114 atoms): 135 s on one H100."]}